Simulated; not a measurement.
{"subject": "A step of wet etching: the Si–O bond of Si(CH₃)(OH)₂–OSiH₃, attacked in water by water, helped by F⁻, with 3 further water molecules", "context": "The cluster is a free molecule that stands for one site of a low-k organosilicate, with no lattice to hold it. The etchant is met in ammonium fluoride. Clusters and etchants are crossed systematically, so this needn't be a workable etch, and one step's rate isn't a film's etch rate.", "cluster_smiles": "C[Si:1](O)(O)[O:2][SiH3]", "etchant_smiles": "[OH2:3].[F-]", "numbered_atoms": "1 is the centre, 2 leaves it, and 3 or an atom like it attacks. Protons on N, O, S and halogens are free to move, so the names are of the starting forms.", "total_charge": -1, "method": {"search": "A learned potential (OrbMol-v2), with a correction for the solvent that we fitted to DFT, searched at random for the complexes, intermediates and saddles, with protons passing directly or by way of the other molecules. It kept only paths on which the named etchant breaks the named bond, though a water may bind the centre too, and which leave the cluster's other bonds whole. So an attack by another of the molecules, on another bond or on a capping group may be faster. Most of that search ran on a quicker network that we taught to copy the potential, which then refined the lowest. All structures are closed shells, so no path by way of radicals, or of the solid's own electrons and holes, was searched.", "structures_and_vibrations": "B3LYP-D4 in PySCF, in a C-PCM continuum of water with SMD's radii (but at least 2 Å for metals), then converged the lowest candidates, followed each saddle downhill to both its ends by relaxations in short steps, and gave the vibrations, by differences of its forces. Its basis is def2-SVP on H to F, and def2-TZVP on heavier atoms without the main groups' f functions, with diffuse functions on N, chalcogens and halogens. Every structure, vibration and energy here is from DFT or beyond. ", "energies": "Final energies are single points by PySCF, in the def2-TZVPD basis with density fitting, in SMD's continuum of water at 25 °C, with SMD18's radii for Br and I and at least 2 Å for each metal. Elements past Kr have def2's scalar-relativistic core potentials, and there is no other relativity, no spin–orbit coupling and no counterpoise correction. The second continuum is C-PCM, with 1.2 times the van der Waals radii (1.32 Å for H, and at least 2.4 Å for metals) and no surface tensions. The values in a vacuum are on the same structures. There most ions with two or more negative charges don't bind their last electrons, which only the basis holds in. CCSD(T) is a composite estimate of its basis limit in a vacuum, with ωB97M-V's solvation energy added: Hartree–Fock in quadruple zeta, MP2's correlation extrapolated from triple and quadruple zeta (both by PySCF), and Psi4's DLPNO-CCSD(T) less its local MP2 in triple zeta, with its normal cut-offs, but for a tight one on pairs and looser ones on triples. The bases are jun-cc-pV(n+d)Z for H, B to F and Al to Cl, cc-pwCVnZ for the d block, and aug-cc-pwCVnZ less its highest diffuse shell for the heavier p block, with core potentials from Cu on. The d block's outer cores and the heavier p block's d shells are correlated, and other cores are frozen. On 14 small reactions of ours, the local approximation was 0.014 eV (0.6% of their mean size) from canonical CCSD(T) on average, and at most 0.04 eV (3%), and bound every complex a little too weakly.", "charges_and_bond_orders": "Charges, Wiberg's bond orders (both in intrinsic atomic orbitals) and frontier levels are ωB97M-V's in SMD. Atoms are numbered by their lines in that point's own structure, and angles are in degrees.", "free_energies": "A free energy adds to each method's energy the zero-point and thermal terms of a rigid rotor and harmonic oscillator, with Grimme's free-rotor entropy for soft modes, at 1 mol/L. Each state is the lowest arrangement that was found for it, with no symmetry number or entropy of conformers, so values are for one bond. Changes of conformer and of hydrogen bonds, the moves of protons away from an intermediate's centre or within the reactants' and products' complexes, and a metal's uptake of water are all taken to be fast.", "barriers_and_rates": "The barrier is the largest rise in free energy along the path, from the separate reactants, their complex, or any intermediate that is reached before that rise's top. B3LYP-D4, with estimated thermal terms, judges which minima off the path are so reached. But where such a minimum seemed deep enough to raise the barrier, and its way in lay within about 30 kJ/mol of that top, ωB97M-V at 25 °C settles it for all methods. Every method's barrier is along the path that is lowest by ωB97M-V, which needn't be its own lowest. Rates are Eyring's, with no tunnelling or recrossing. The continuum is that of pure water at 25 °C at every temperature, which is a rough stand-in for a hot or concentrated bath, and its own entropy is counted in the energy. Bringing molecules together costs a gas's entropy here, so a barrier from the separate reactants probably grows too fast with temperature, by roughly 15 kJ/mol in 100 K, and these rates give no reliable activation energy."}, "known_errors": "These calculations missed their check against measurements, in every method. On 31 measured rates of molecules in water, ωB97M-V's barriers are 13 kJ/mol (17%) off on average, which is over a hundredfold in rate. It orders 49 of 53 clearly different pairs of molecules' rates rightly, but its differences are about as far off as the measured ones are large. Against 19 etch rates of Si, Ge and their compounds, each taken as one site's barrier, it's 27 kJ/mol (30%) off, and orders only 16 of 21 clear pairs rightly, so it doesn't predict selectivities. Its 22 activation energies are 30 kJ/mol (51%) too low on average. No molecule tested an oxidation, fluoride's attack on Si, or any bond of Si or Ge but Si–O, and nothing tested HfO₂, ZrO₂, a low-k film or any III–V compound but AlN. For Si–O bonds, ωB97M-V's barriers are 13 kJ/mol (19%) too high on average for four methylsiloxanes with H₃O⁺ and OH⁻, but 30 (30%) too low against six etch rates of silica. Water's own path also runs in such a bath, so a barrier above water's doesn't mean that this etchant slows the step. In our own tests, three new searches in place of the one, with an earlier and less thorough way of following them up, moved 102 barriers by 4 kJ/mol (6%) on average, 13 of them by over 10, and by at most 26. Converging and vibrating the structures again in a triple-zeta basis on every atom moved 21 smaller cases' barriers by 1.2 kJ/mol (1.4%) on average, and by at most 4. The forces leave out the grid's response. Adding it, on a finer grid, moved 34 structures' free energies by 0.3 kJ/mol on average (0.4% of a typical barrier), and by at most 3.", "separate_reactants": {"about": "The zero of every level is the cluster alone at 1 mol/L, and the etchant together with its waters at 1 mol/L, each in the continuum. The etchant's waters are arranged as in a further search, for forms with fewer hydrogen bonds, whose softer vibrations lower the free energy. ", "cluster": {"centre": "Si2", "centre's_charge": 1.86, "centre's_neighbours": [{"atoms": "Si2–O5", "group": "O(Si), which leaves", "length_ang": 1.635, "bond_order": 0.72, "charge": -1.02, "hydrogen_bonds_accepted": 0}, {"atoms": "Si2–C1", "group": "CH₃", "length_ang": 1.839, "bond_order": 0.8, "charge": -0.94, "angle_from_the_leaving_atom": 112}, {"atoms": "Si2–O3", "group": "OH", "length_ang": 1.648, "bond_order": 0.75, "charge": -0.91, "hydrogen_bonds_accepted": 0, "angle_from_the_leaving_atom": 110}, {"atoms": "Si2–O4", "group": "OH", "length_ang": 1.653, "bond_order": 0.74, "charge": -0.92, "hydrogen_bonds_accepted": 0, "angle_from_the_leaving_atom": 104}], "highest_filled_eV": -10.98, "lowest_empty_eV": 0.73}, "etchant_with_its_waters": {"molecules": "F⁻ + 4 H₂O", "highest_filled_eV": -11.175, "imaginary_modes_counted_as_real_per_cm": ["52i", "10i"]}}, "mechanism": "associative: the centre takes a new group, and the bond breaks afterwards", "lowest_path_found": [{"point": "the reactants' complex", "molecules": "Si₂CH₈O₃ + F⁻ + 4 H₂O", "free_energy_at_25_C_kJ_per_mol": {"ωB97M-V": 30.3, "PBE0-D3(BJ)": 22.4, "r²SCAN-D4": 18.8, "LC-ωPBE-D3(BJ)": 33.5, "ωB97M-V in C-PCM": 20.4}, "energy_without_thermal_terms_by_ωB97M-V_kJ_per_mol": -56.1, "centre": "Si2", "centre's_charge": 1.82, "centre's_neighbours": [{"atoms": "Si2–O5", "group": "O(Si), which leaves", "length_ang": 1.669, "bond_order": 0.66, "charge": -1.01, "hydrogen_bonds_accepted": 1}, {"atoms": "Si2–C1", "group": "CH₃", "length_ang": 1.844, "bond_order": 0.81, "charge": -0.94, "angle_from_the_leaving_atom": 110}, {"atoms": "Si2–O3", "group": "OH", "length_ang": 1.631, "bond_order": 0.8, "charge": -0.95, "hydrogen_bonds_accepted": 0, "angle_from_the_leaving_atom": 107}, {"atoms": "Si2–O4", "group": "OH", "length_ang": 1.639, "bond_order": 0.78, "charge": -0.95, "hydrogen_bonds_accepted": 0, "angle_from_the_leaving_atom": 108}]}, {"point": "held point 1", "what": "No clearly lower saddle was found for this part, in which Si2–O10 forms, while H25 moves from O10 to F8. So B3LYP-D4 held that bond at a series of lengths, and relaxed each structure from its neighbour, starting from an arrangement that the learned potential had searched for. This is that scan's highest point.", "scan's_lengths_ang": [1.84, 1.96, 2.12, 2.29, 2.45], "scan's_B3LYP-D4_energies_above_a_minimum_with_the_bond_whole_kJ_per_mol": [10.7, 9.0, 10.1, 8.0, 3.5], "free_energy_at_25_C_kJ_per_mol": {"ωB97M-V": 93.6, "PBE0-D3(BJ)": 95.1, "r²SCAN-D4": 89.2, "LC-ωPBE-D3(BJ)": 98.2, "ωB97M-V in C-PCM": 87.7}, "energy_without_thermal_terms_by_ωB97M-V_kJ_per_mol": 16.6, "note": "By ωB97M-V, with the thermal terms, it lies under a neighbouring minimum, and so is no barrier from that side.", "centre": "Si2", "centre's_charge": 1.76, "centre's_neighbours": [{"atoms": "Si2–O5", "group": "O(Si), which leaves", "length_ang": 1.778, "bond_order": 0.52, "charge": -1.02, "hydrogen_bonds_accepted": 1}, {"atoms": "Si2–C1", "group": "CH₃", "length_ang": 1.878, "bond_order": 0.76, "charge": -0.92, "angle_from_the_leaving_atom": 92}, {"atoms": "Si2–O3", "group": "OH", "length_ang": 1.695, "bond_order": 0.69, "charge": -0.91, "hydrogen_bonds_accepted": 0, "angle_from_the_leaving_atom": 89}, {"atoms": "Si2–O4", "group": "OH", "length_ang": 1.708, "bond_order": 0.66, "charge": -0.87, "hydrogen_bonds_accepted": 1, "angle_from_the_leaving_atom": 89}, {"atoms": "Si2–O10", "group": "OH", "length_ang": 1.844, "bond_order": 0.46, "charge": -0.81, "hydrogen_bonds_accepted": 2, "angle_from_the_leaving_atom": 177}]}, {"point": "intermediate 1", "what": "an adduct", "molecules": "Si₂CH₉O₄⁻ + HF + 3 H₂O", "free_energy_at_25_C_kJ_per_mol": {"ωB97M-V": 95.9, "PBE0-D3(BJ)": 94.6, "r²SCAN-D4": 88.5, "LC-ωPBE-D3(BJ)": 99.5, "ωB97M-V in C-PCM": 85.2}, "energy_without_thermal_terms_by_ωB97M-V_kJ_per_mol": 9.9, "centre": "Si2", "centre's_charge": 1.76, "centre's_neighbours": [{"atoms": "Si2–O5", "group": "O(Si), which leaves", "length_ang": 1.812, "bond_order": 0.51, "charge": -1.02, "hydrogen_bonds_accepted": 1}, {"atoms": "Si2–C1", "group": "CH₃", "length_ang": 1.877, "bond_order": 0.77, "charge": -0.92, "angle_from_the_leaving_atom": 95}, {"atoms": "Si2–O3", "group": "OH", "length_ang": 1.703, "bond_order": 0.67, "charge": -0.88, "hydrogen_bonds_accepted": 1, "angle_from_the_leaving_atom": 89}, {"atoms": "Si2–O4", "group": "OH", "length_ang": 1.699, "bond_order": 0.68, "charge": -0.89, "hydrogen_bonds_accepted": 1, "angle_from_the_leaving_atom": 89}, {"atoms": "Si2–O10", "group": "OH", "length_ang": 1.829, "bond_order": 0.48, "charge": -0.83, "hydrogen_bonds_accepted": 1, "angle_from_the_leaving_atom": 169}]}, {"point": "saddle 1", "what": "Between the two ends of its descents, Si2–O5 breaks and H25 moves from F8 to O5.", "unstable_mode_per_cm": "170i", "that_mode_mostly_changes": ["O5–H25", "F8–H25", "Si2–O5"], "free_energy_at_25_C_kJ_per_mol": {"ωB97M-V": 103.3, "PBE0-D3(BJ)": 103.4, "r²SCAN-D4": 93.7, "LC-ωPBE-D3(BJ)": 110.1, "ωB97M-V in C-PCM": 96.0}, "energy_without_thermal_terms_by_ωB97M-V_kJ_per_mol": 15.1, "centre": "Si2", "centre's_charge": 1.77, "centre's_neighbours": [{"atoms": "Si2–O5", "group": "OH(Si), which leaves", "length_ang": 2.052, "bond_order": 0.33, "charge": -0.94, "hydrogen_bonds_accepted": 0}, {"atoms": "Si2–C1", "group": "CH₃", "length_ang": 1.871, "bond_order": 0.79, "charge": -0.92, "angle_from_the_leaving_atom": 88}, {"atoms": "Si2–O3", "group": "OH", "length_ang": 1.688, "bond_order": 0.69, "charge": -0.88, "hydrogen_bonds_accepted": 1, "angle_from_the_leaving_atom": 83}, {"atoms": "Si2–O4", "group": "OH", "length_ang": 1.683, "bond_order": 0.69, "charge": -0.88, "hydrogen_bonds_accepted": 1, "angle_from_the_leaving_atom": 85}, {"atoms": "Si2–O10", "group": "OH", "length_ang": 1.742, "bond_order": 0.6, "charge": -0.91, "hydrogen_bonds_accepted": 1, "angle_from_the_leaving_atom": 172}], "other_changing_bonds": [{"atoms": "O5–H25", "length_ang": 1.212, "bond_order": 0.41}, {"atoms": "F8–H25", "length_ang": 1.138, "bond_order": 0.41}]}, {"point": "the products' complex", "molecules": "SiCH₆O₃ + SiH₄O + F⁻ + 3 H₂O", "free_energy_at_25_C_kJ_per_mol": {"ωB97M-V": 38.6, "PBE0-D3(BJ)": 31.5, "r²SCAN-D4": 24.9, "LC-ωPBE-D3(BJ)": 43.2, "ωB97M-V in C-PCM": 29.6}, "energy_without_thermal_terms_by_ωB97M-V_kJ_per_mol": -49.9, "centre": "Si2", "centre's_charge": 1.82, "centre's_neighbours": [{"atoms": "Si2–O5", "group": "OH(Si), which leaves", "length_ang": 3.712, "bond_order": 0, "charge": -0.92, "hydrogen_bonds_accepted": 1}, {"atoms": "Si2–C1", "group": "CH₃", "length_ang": 1.845, "bond_order": 0.8, "charge": -0.94}, {"atoms": "Si2–O3", "group": "OH", "length_ang": 1.66, "bond_order": 0.72, "charge": -0.92, "hydrogen_bonds_accepted": 1}, {"atoms": "Si2–O4", "group": "OH", "length_ang": 1.643, "bond_order": 0.77, "charge": -0.94, "hydrogen_bonds_accepted": 0}, {"atoms": "Si2–O7", "group": "OH", "length_ang": 1.645, "bond_order": 0.77, "charge": -0.94, "hydrogen_bonds_accepted": 0}]}], "barrier": {"at_25_C_kJ_per_mol": {"ωB97M-V": 103.3, "PBE0-D3(BJ)": 103.4, "r²SCAN-D4": 93.7, "LC-ωPBE-D3(BJ)": 110.1, "ωB97M-V in C-PCM": 96.0}, "range_over_the_methods_kJ_per_mol": 16.4, "that_range_as_percent_of_ωB97M-V's_barrier": 16, "by_ωB97M-V_it_runs": "from the separate reactants to saddle 1", "its_parts_by_ωB97M-V_kJ_per_mol": {"energy_in_a_vacuum": -59.1, "the_continuum": 74.2, "zero_point_energy": 14.9, "thermal_enthalpy": -11.7, "minus_T_times_entropy": 85.1}, "the_same_rise_by_the_structures'_B3LYP-D4_kJ_per_mol": 114.5}, "rates": [{"celsius": 25, "barrier_by_ωB97M-V_kJ_per_mol": 103.3, "log10_of_the_rate_per_second_with_1_mol_per_L_of_etchant": {"ωB97M-V": -5.3, "PBE0-D3(BJ)": -5.3, "r²SCAN-D4": -3.6, "LC-ωPBE-D3(BJ)": -6.5, "ωB97M-V in C-PCM": -4.0}, "log10_of_the_dilute_rate_constant_from_the_separate_reactants_by_ωB97M-V_L_per_mol_s": -5.3}, {"celsius": 80, "barrier_by_ωB97M-V_kJ_per_mol": 117.7, "log10_of_the_rate_per_second_with_1_mol_per_L_of_etchant": {"ωB97M-V": -4.5, "PBE0-D3(BJ)": -4.6, "r²SCAN-D4": -3.1, "LC-ωPBE-D3(BJ)": -5.5, "ωB97M-V in C-PCM": -3.5}}], "net_reaction": {"about": "That bond's reaction with the neutral reagent, between separate molecules in the continuum with no explicit water, each at 1 mol/L but for water, which is pure. Against eight measured equilibria, ωB97M-V's net reactions are 28 kJ/mol (109%) too favourable for the four in which HF replaces a borate's OH, and 6 (47%) off on average for the rest.", "smiles": "C[Si](O)(O)O[SiH3] + O >> C[Si](O)(O)O + O[SiH3]", "free_energy_at_25_C_kJ_per_mol": {"ωB97M-V": 4.8, "PBE0-D3(BJ)": 5.0, "r²SCAN-D4": 4.0, "LC-ωPBE-D3(BJ)": 6.6, "CCSD(T)": 6.9, "ωB97M-V in C-PCM": 5.6}, "energy_without_thermal_terms_by_ωB97M-V_kJ_per_mol": 19.6}, "other_saddles_or_held_points": {"about": "These are the structures' own B3LYP-D4 energies, with no thermal terms, above the reactants' complex. None is on the paths above.", "list": [{"between": ["the reactants' complex", "an adduct"], "is_a_saddle": true, "energy_kJ_per_mol": 59.8, "changing_bonds_ang": ["Si–F 2.27"]}, {"between": ["the reactants' complex", "an adduct"], "is_a_saddle": true, "energy_kJ_per_mol": 72.1, "changing_bonds_ang": ["Si–O 2.29"]}, {"between": ["the products' complex", "an adduct"], "is_a_saddle": true, "energy_kJ_per_mol": 105.8, "changing_bonds_ang": ["Si–O 2.29", "F–H 1.02", "O–H 1.39"]}, {"between": ["an adduct", "a side reaction's product"], "is_a_saddle": true, "energy_kJ_per_mol": 115.2, "changing_bonds_ang": ["Si–O 2.48", "O–H 1.74"]}, {"between": ["the reactants' complex", "the products' complex"], "is_a_saddle": true, "energy_kJ_per_mol": 127.3, "changing_bonds_ang": ["Si–O 2.52", "F–H 1.05", "O–H 1.33"]}, {"between": ["intermediate 1", "an adduct"], "is_a_saddle": true, "energy_kJ_per_mol": 143.0, "changing_bonds_ang": ["F–H 0.95", "O–H 2.17"]}]}, "starts_in_the_search": 9430, "series": ["Si–OSiH₃, with OH or CH₃ on the centre, in which what changes is the number of CH₃ groups on the centre", "Si(OH)₂R–OSiH₃, in which what changes is the group R on the centre", "Si(CH₃)(OH)₂–OSiH₃ with each etchant"], "structures_ang": {"the separate cluster": ["C -0.397 -0.706 -1.971", "Si 0.187 -0.639 -0.228", "O 1.637 -1.423 -0.179", "O -0.876 -1.294 0.856", "O 0.368 0.902 0.288", "Si 0.000 2.008 1.450", "H -0.552 -1.749 -2.290", "H -1.351 -0.166 -2.078", "H 0.341 -0.245 -2.646", "H 2.095 -1.509 0.671", "H -1.137 -2.221 0.750", "H 0.542 1.575 2.761", "H 0.614 3.298 1.059", "H -1.471 2.168 1.558"], "the reactants' complex": ["C 2.165 2.057 1.783", "Si 0.848 1.141 0.873", "O -0.581 1.372 1.623", "O 0.852 1.633 -0.691", "O 1.164 -0.497 0.892", "Si 2.351 -1.538 0.403", "O -3.200 1.081 -1.518", "F -2.741 0.256 0.873", "O -1.359 -1.951 0.814", "O -0.842 -2.317 -1.846", "O -0.708 0.383 -2.453", "H 3.152 1.876 1.328", "H 1.973 3.142 1.765", "H 2.208 1.733 2.835", "H -1.437 0.943 1.308", "H 0.276 1.151 -1.354", "H 3.579 -1.322 1.207", "H 2.664 -1.331 -1.032", "H 1.851 -2.915 0.612", "H -3.324 2.041 -1.471", "H -3.059 0.787 -0.570", "H -0.493 -1.559 1.031", "H -1.970 -1.163 0.833", "H -0.022 -2.829 -1.907", "H -1.036 -2.250 -0.875", "H -1.617 0.664 -2.182", "H -0.694 -0.589 -2.281"], "held point 1": ["C -0.251 1.332 1.291", "Si -0.666 -0.133 0.192", "O -1.828 -1.282 0.644", "O 0.117 -0.331 -1.312", "O 0.591 -1.144 0.941", "Si 0.659 -2.745 1.241", "O -0.860 3.145 -1.804", "F -3.712 1.951 0.598", "O 3.130 -0.050 0.797", "O -1.967 0.857 -0.662", "O 2.734 -0.636 -1.947", "H -0.917 2.197 1.172", "H -0.266 1.020 2.348", "H 0.779 1.661 1.077", "H -2.733 -1.069 0.381", "H -0.278 0.172 -2.038", "H 2.074 -3.100 1.533", "H 0.218 -3.570 0.083", "H -0.152 -3.144 2.423", "H -1.260 2.343 -1.394", "H -0.131 3.378 -1.209", "H 3.220 -0.207 -0.166", "H 2.219 -0.386 0.965", "H -2.419 0.406 -1.393", "H -2.966 1.485 0.074", "H 1.772 -0.575 -1.714", "H 2.890 -1.576 -2.121"], "intermediate 1": ["C -1.105 -1.825 1.371", "Si -0.506 -0.365 0.355", "O -0.535 -0.509 -1.342", "O -0.050 1.069 1.145", "O 1.230 -0.884 0.347", "Si 2.152 -2.102 0.904", "O -1.048 1.752 -2.787", "F -3.300 1.251 2.111", "O 2.636 1.134 -1.042", "O -2.140 0.443 0.201", "O 0.477 3.034 -0.814", "H -0.641 -1.805 2.372", "H -2.195 -1.844 1.507", "H -0.805 -2.774 0.897", "H 0.273 -0.919 -1.682", "H 0.861 1.014 1.466", "H 2.093 -2.220 2.387", "H 3.565 -1.847 0.519", "H 1.751 -3.418 0.334", "H -0.892 0.894 -2.318", "H -0.580 1.664 -3.631", "H 1.978 1.861 -1.026", "H 2.187 0.403 -0.563", "H -2.762 -0.057 -0.345", "H -2.780 0.885 1.268", "H 0.198 2.463 -0.065", "H -0.063 2.703 -1.568"], "saddle 1": ["C 1.393 -0.997 -2.033", "Si 0.538 0.090 -0.773", "O -1.142 0.240 -0.730", "O 1.428 0.584 0.567", "O 0.152 -1.604 0.319", "Si -0.401 -3.055 -0.242", "O -0.524 3.782 -0.358", "F -0.228 -1.271 2.614", "O -2.145 0.512 1.883", "O 0.687 1.624 -1.584", "O -0.092 2.442 2.103", "H 0.651 -1.542 -2.640", "H 1.999 -0.395 -2.728", "H 2.048 -1.742 -1.558", "H -1.445 1.029 -1.205", "H 1.626 -0.111 1.211", "H 0.721 -3.930 -0.669", "H -1.311 -2.868 -1.399", "H -1.140 -3.734 0.852", "H -0.449 3.458 0.566", "H -0.090 3.057 -0.868", "H -1.564 -0.154 2.311", "H -1.914 0.414 0.932", "H 1.589 1.859 -1.841", "H -0.039 -1.434 1.504", "H 0.548 1.867 1.629", "H -0.897 1.878 2.137"], "the products' complex": ["C 2.238 -2.413 -0.817", "Si 0.960 -1.091 -0.966", "O -0.443 -1.484 -0.171", "O 1.571 0.290 -0.318", "O -0.779 -0.243 2.203", "Si 0.531 0.088 3.152", "O 0.575 -0.927 -2.556", "F -2.085 1.607 1.159", "O -2.710 0.056 -0.884", "O -0.010 2.469 -0.137", "O -1.330 0.970 -3.039", "H 3.155 -2.142 -1.364", "H 2.504 -2.573 0.240", "H 1.865 -3.366 -1.224", "H -0.542 -1.121 0.746", "H 0.990 1.095 -0.245", "H 1.532 -0.982 2.928", "H 1.118 1.410 2.816", "H 0.153 0.094 4.590", "H -0.098 -0.236 -2.791", "H -1.335 0.530 1.830", "H -2.029 -0.630 -0.723", "H -2.565 0.685 -0.130", "H 0.415 3.151 0.403", "H -0.822 2.196 0.377", "H -1.906 0.732 -2.265", "H -0.955 1.834 -2.812"]}, "run_times": ["search by a learned potential (OrbMol-v2) plus a model of solvation (27 atoms): 861 s on 32 vCPUs (AMD EPYC).", "convergence of saddles, with the descents to their ends, by B3LYP-D4 in C-PCM water, in PySCF, 9 runs (27 atoms): 257 to 2,151 s each on 8 vCPUs (AMD EPYC, Intel Xeon).", "relaxation of the lowest candidates by B3LYP-D4 in C-PCM water, in PySCF, 5 runs (27 atoms): 47 to 512 s each on 8 vCPUs (AMD EPYC, Intel Xeon).", "vibrations by B3LYP-D4 in C-PCM water, in PySCF, 8 runs (27 atoms): 705 to 1,322 s each on 16 vCPUs (AMD EPYC, Intel Xeon).", "def2-TZVPD single points in PySCF, in four functionals in SMD water, and in ωB97M-V also in C-PCM and a vacuum, 17 runs (3 to 27 atoms): 18 to 1,347 s each on 4 vCPUs (AMD EPYC, Intel Xeon).", "search by a learned potential (OrbMol-v2) plus a model of solvation, 5 runs (11 to 27 atoms): 84 to 619 s each on 16 vCPUs (AMD EPYC, Intel Xeon).", "relaxed scan of a bond by B3LYP-D4 in C-PCM water, in PySCF (27 atoms): 218 s on 8 vCPUs (AMD EPYC).", "relaxation of the lowest candidates by B3LYP-D4 in C-PCM water, in PySCF, 5 runs (3 to 14 atoms): 17 to 193 s each on 4 vCPUs (AMD EPYC).", "vibrations by B3LYP-D4 in C-PCM water, in PySCF, 5 runs (3 to 14 atoms): 7 to 393 s each on 4 vCPUs (AMD EPYC).", "search by a learned potential (OrbMol-v2) plus a model of solvation, 2 runs (3 to 6 atoms): 10 to 18 s each on 4 vCPUs (AMD EPYC)."]}